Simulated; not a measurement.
{"formula": "RbKBiF6", "space_group": "P-31c", "property": "a calculation that gave no result", "of": {"calculation": "magnetocrystalline anisotropy", "settings": {"functional": "r2SCAN", "self-consistent": false}}, "method": {"name": "magnetocrystalline anisotropy, for the crystal as relaxed in r²SCAN", "program": "dft"}, "notes": ["The remaining notes are on the crystal's structure and ground state.", "r²SCAN can choose the wrong magnetic order, or give one to a crystal that really has none."], "caution": "The crystal's structure or ground state is in some doubt; see the notes after the results.", "structure": {"cell": {"a": 6.573, "c": 10.439}, "sites": [["Rb", "2b", 0, 0, 0], ["K", "2c", "1/3", "2/3", 0.25], ["Bi", "2d", "2/3", "1/3", 0.25], ["F", "12i", 0.0584, 0.3961, 0.6383]], "relaxed_in": "r²SCAN", "starting_structure": "a calculated one from the Alexandria database"}, "ground_state": {"method": "r²SCAN", "program": "dft", "energy_above_hull_meV_per_atom": 82, "magnetic_order": "ferromagnetic", "kind_of_order_is_decided_in_this_method": false}, "notes_on_the_results": {"notes": ["The anisotropy is not settled, since the spins' response to spin–orbit coupling could not be solved in second variation. Self-consistent runs, which don't need that response, weren't made.", "The remaining notes are on the crystal's structure and ground state.", "The magnetic order is undecided, since a rougher run with opposed spins, which are slight within the atomic spheres, ended near or below parallel spins and wasn't followed up.", "In r²SCAN, a gap as narrow as this crystal's is often half the real one, or less.", "By the formula's charges, its Bi has a partly filled s shell, so in the real crystal those ions may split into two valences, and have no moments. In our tests the lowest forms of BaBiO₃, SrBiO₃ and BiO₂ had two Bi sites and no moments."]}, "run_times": {"this_calculation": ["r²SCAN single point with force-theorem magnetic anisotropy, stopped by an error (18 atoms, 48 k-points, spin-polarised): 46 s on 16 vCPUs (Intel Xeon).", "r²SCAN single point (18 atoms, 48 k-points, spin-polarised): 29 s on 4 vCPUs (Intel Xeon).", "pymatgen, Ewald sums of magnetic dipoles: 1 s on 4 vCPUs (AMD EPYC).", "Together these used 14 vCPU-minutes."]}}